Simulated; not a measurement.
{"material": "amorphous Al₀.₇Tm₀.₃O₁.₅ on monolayer WSe₂", "family": "amorphous insulators on monolayer channels", "design": {"channel": "WSe2", "host": "Al", "guest": "Tm", "share": 0.3, "nitrogen": 0}, "what": "one periodic stack of amorphous Al₀.₇Tm₀.₃O₁.₅ and monolayer WSe₂, with two interfaces", "formula": "Al38Tm16W12H8O85Se24", "method": "A stack is periodic, with one perfect trigonal prismatic sheet of 12 formula units between the two faces of a film of the insulator. The film was melted and quenched alone by the learned potential PET-MAD, with every mass set to 25 u, and four hydrogens on each face, which extra anions balance (two H₂O in an oxide). Restraints kept it within 21 Å, the anions apart, and each hydrogen on an anion near its face. That potential, with D3's dispersion, laid the sheet on the film and set the stack's height. Then r²SCAN+rVV10 relaxed its atoms for up to about eight steps at Γ, and r²SCAN at one other k-point lined up the sheet and the film's middle by the potentials at their atoms. The insulator's edges are medians over 6 cells of the glass alone, which PET-MAD quenched and r²SCAN relaxed. They are from PBE0 with 1/ε∞ of exact exchange, in one snapshot of PET-MAD's zero-point and 300 K vibrations. The sheet is cut from the 2H crystal, as r²SCAN+rVV10 relaxes that. Its edges are the free sheet's in HSE06, each moved as spin–orbit coupling moves r²SCAN's. The code is our DFT code, but for the crystal, the spin–orbit shifts and the glass's ε∞, which are VASP's.", "check_against_measurements": {"summary": "This method failed its check, against 20 barriers for holes by photoemission on MoS₂ and WS₂ of one or more layers. A change of insulator was 1.31 eV off (root mean square), where 0.5 was allowed and predicting no change gives 1.28. The values were 1.0 eV off, and the worst, one each of TiO₂ and ZnO, 2.5 eV. Three changes of channel on silica were 0.95 eV off, against 0.57. Six conduction edges by internal photoemission were from 0.4 eV too low to 1.4 eV too high. These figures are from before hydrogen was tethered to the anions in the melt. The channel's gap, which the barrier for electrons subtracts, is unchecked, as are the density, the permittivity and the bonds.", "properties": {}}, "known_limit": "Where our DFT code holds a lanthanide's 4f shell in the core, it uses pslibrary's PAW files with an added f projector. That projector was set by agreement with VASP, so a repeat in VASP isn't wholly independent.", "caveats": ["The barriers rest on the dipoles of the film's faces, which the potential and the assumed amount of hydrogen set, and the standard errors leave that out. The potential feels no long-range field, and nothing keeps a film unpolarised. So a stack's barriers are for the film's middle, between faces whose own can differ by 2 eV. An insulator that is grown on a sheet may meet it quite differently, and its screening of the sheet's gap isn't included.", "A stack has a gap if r²SCAN gives it over 0.3 eV at its one k-point. The others are averaged in, and the mean is unsound if they are the majority.", "The learned potential treated Tm as Lu. DFT has Tm with its 4f shell in the core, so the edges leave out any 4f levels.", "By our own rule, a cell is partly crystallised if its cations' strongest Bragg peak is over half a perfect crystal's. Glassy ones have 0.15 to 0.4 of it, and some lie between.", "The hybrid's gaps of these glasses can miss those of real films by about 2 eV either way. Silica's is 9.9 eV against a measured 8.9 (Afanas'ev and Stesmans, 2000).", "The quick quench leaves defects in some films, such as molecules of water, or silicon with under four anions."], "this_stack": {"electron_barrier_ev": 1.845, "hole_barrier_ev": 2.944, "r2scan_gap_at_one_k_point_ev": 2.269}, "mean_of_all_stacks": {"electron_barrier_ev": 1.728, "hole_barrier_ev": 3.062, "percent_with_a_gap": 100.0}, "partly_crystallised": false, "strongest_bragg_peak_of_the_cations": 0.198, "closest_pair_across_without_hydrogen": {"atoms": "Se–O", "angstrom": 3.09}, "hydrogens_on_no_anion": 0, "oxygens_with_two_or_more_hydrogens": 2, "quench_ps": 14.1, "structure_from_learned_potential": {"lattice_angstrom": [[11.424, 0.0, 0.0], [-5.712, 9.894, 0.0], [0.0, 0.0, 25.419]], "sites_fractional": [["W", 0.1685, 0.6617, 0.0681], ["Se", 0.8352, 0.3277, 0.0045], ["Se", 0.8365, 0.3295, 0.1323], ["W", 0.3348, 0.9937, 0.0683], ["Se", 0.0023, 0.6608, 0.0017], ["Se", 0.0018, 0.6621, 0.1332], ["W", 0.1673, 0.1605, 0.068], ["Se", 0.8342, 0.8275, 0.0018], ["Se", 0.8349, 0.8257, 0.1308], ["W", 0.3347, 0.4944, 0.0685], ["Se", 0.0006, 0.1602, 0.0026], ["Se", 0.0007, 0.1595, 0.1337], ["W", 0.5003, 0.8269, 0.0687], ["Se", 0.1686, 0.4947, 0.0031], ["Se", 0.1687, 0.4948, 0.134], ["W", 0.5013, 0.3278, 0.0682], ["Se", 0.1699, 0.9953, 0.0021], ["Se", 0.167, 0.9935, 0.1331], ["W", 0.6663, 0.6595, 0.0671], ["Se", 0.3346, 0.3275, 0.003], ["Se", 0.3339, 0.3273, 0.1337], ["W", 0.8343, 0.9943, 0.0678], ["Se", 0.4998, 0.6608, 0.0025], ["Se", 0.5018, 0.6608, 0.1338], ["W", 0.6664, 0.1597, 0.0688], ["Se", 0.3354, 0.828, 0.0029], ["Se", 0.3342, 0.827, 0.1342], ["W", 0.835, 0.4969, 0.0678], ["Se", 0.5017, 0.161, 0.0029], ["Se", 0.5004, 0.1609, 0.1338], ["W", 0.0028, 0.8275, 0.0669], ["Se", 0.6671, 0.493, 0.0021], ["Se", 0.6675, 0.495, 0.1332], ["W", 0.0038, 0.3274, 0.0685], ["Se", 0.666, 0.9937, 0.0034], ["Se", 0.6684, 0.9938, 0.1337], ["Al", 0.8015, 0.866, 0.3709], ["Al", 0.8491, 0.4108, 0.8453], ["O", 0.417, 0.72, 0.2807], ["O", 0.6964, 0.317, 0.5455], ["O", 0.8522, 0.7209, 0.6064], ["O", 0.2985, 0.4216, 0.4628], ["O", 0.1318, 0.1705, 0.6751], ["Tm", 0.9774, 0.1295, 0.4261], ["O", 0.5909, 0.5039, 0.4052], ["O", 0.6196, 0.9782, 0.2744], ["Al", 0.0805, 0.3169, 0.3078], ["O", 0.5962, 0.5586, 0.7957], ["O", 0.2919, 0.6942, 0.4626], ["O", 0.6546, 0.6708, 0.6719], ["O", 0.9861, 0.0734, 0.5117], ["Tm", 0.8808, 0.3895, 0.3989], ["O", 0.0281, 0.5426, 0.6677], ["O", 0.2307, 0.0188, 0.7541], ["O", 0.8519, 0.0357, 0.3443], ["Tm", 0.0195, 0.9676, 0.7785], ["Tm", 0.5849, 0.105, 0.5345], ["O", 0.5327, 0.7015, 0.4503], ["O", 0.4048, 0.2209, 0.6357], ["Al", 0.3262, 0.3029, 0.5021], ["Al", 0.0142, 0.0112, 0.6476], ["O", 0.9343, 0.2927, 0.4573], ["O", 0.9217, 0.094, 0.7779], ["O", 0.274, 0.6132, 0.6291], ["O", 0.754, 0.4884, 0.8298], ["O", 0.4646, 0.1349, 0.4281], ["O", 0.9408, 0.8799, 0.324], ["O", 0.7978, 0.9225, 0.2416], ["Al", 0.2271, 0.3268, 0.7083], ["O", 0.7603, 0.5919, 0.5071], ["Tm", 0.9052, 0.3464, 0.5334], ["Al", 0.333, 0.1869, 0.7783], ["O", 0.7524, 0.2662, 0.883], ["O", 0.0346, 0.8342, 0.5162], ["Al", 0.8448, 0.0217, 0.5513], ["Tm", 0.2234, 0.6083, 0.709], ["O", 0.8275, 0.226, 0.6953], ["Al", 0.2544, 0.2154, 0.6179], ["O", 0.768, 0.0414, 0.8828], ["O", 0.3667, 0.3218, 0.7363], ["O", 0.4084, 0.5936, 0.5478], ["O", 0.8126, 0.7356, 0.4064], ["O", 0.144, 0.3991, 0.7394], ["O", 0.2964, 0.8216, 0.6932], ["O", 0.1266, 0.2795, 0.3709], ["Al", 0.0944, 0.5767, 0.6023], ["Al", 0.8106, 0.6551, 0.7942], ["O", 0.353, 0.2606, 0.4052], ["Tm", 0.7108, 0.9254, 0.8045], ["O", 0.7019, 0.2628, 0.2465], ["O", 0.1306, 0.0429, 0.5955], ["O", 0.6952, 0.1146, 0.7922], ["Tm", 0.7213, 0.0447, 0.6514], ["O", 0.5546, 0.0689, 0.6218], ["Al", 0.5306, 0.3258, 0.4274], ["Tm", 0.5252, 0.4374, 0.6716], ["O", 0.8697, 0.9979, 0.6185], ["Al", 0.5265, 0.1836, 0.6582], ["Al", 0.5626, 0.0604, 0.4075], ["Tm", 0.6234, 0.6918, 0.5816], ["O", 0.9579, 0.8876, 0.6971], ["Al", 0.292, 0.59, 0.3144], ["O", 0.5561, 0.8148, 0.6294], ["O", 0.3901, 0.939, 0.5402], ["O", 0.2089, 0.6554, 0.7945], ["O", 0.2119, 0.6542, 0.3554], ["O", 0.0993, 0.0178, 0.4139], ["Tm", 0.3775, 0.8394, 0.6146], ["O", 0.0999, 0.4339, 0.5723], ["Al", 0.2762, 0.0778, 0.428], ["Tm", 0.2106, 0.8024, 0.5068], ["O", 0.178, 0.7481, 0.5856], ["O", 0.3175, 0.4084, 0.6496], ["Al", 0.0946, 0.0096, 0.5267], ["Al", 0.5331, 0.8423, 0.3185], ["O", 0.3802, 0.5333, 0.3653], ["Al", 0.2926, 0.3302, 0.8623], ["O", 0.2493, 0.79, 0.878], ["Al", 0.359, 0.7912, 0.8306], ["Al", 0.8553, 0.1979, 0.7604], ["Tm", 0.0213, 0.8104, 0.3866], ["O", 0.4139, 0.9447, 0.7958], ["O", 0.9056, 0.3657, 0.7862], ["O", 0.8239, 0.6101, 0.726], ["O", 0.4826, 0.096, 0.7185], ["O", 0.4968, 0.3507, 0.4958], ["O", 0.0114, 0.5249, 0.8671], ["Tm", 0.8497, 0.4311, 0.7071], ["Tm", 0.7891, 0.1638, 0.3035], ["O", 0.2346, 0.8864, 0.4216], ["Al", 0.9282, 0.0058, 0.2878], ["Al", 0.5483, 0.6264, 0.3893], ["O", 0.5051, 0.2406, 0.8026], ["Al", 0.2894, 0.3722, 0.3944], ["O", 0.6029, 0.0019, 0.466], ["O", 0.3243, 0.4779, 0.8257], ["O", 0.4345, 0.6385, 0.7307], ["Al", 0.8338, 0.7228, 0.6753], ["O", 0.215, 0.1807, 0.8237], ["O", 0.4546, 0.3722, 0.8806], ["Al", 0.9104, 0.6803, 0.5485], ["O", 0.9999, 0.1732, 0.2681], ["O", 0.4988, 0.7617, 0.8273], ["Al", 0.2708, 0.4732, 0.5906], ["O", 0.7009, 0.1795, 0.3722], ["O", 0.7035, 0.8675, 0.5318], ["O", 0.7845, 0.1346, 0.5621], ["O", 0.7071, 0.3871, 0.4332], ["Al", 0.5468, 0.1141, 0.7842], ["O", 0.9578, 0.5546, 0.5553], ["O", 0.652, 0.3475, 0.6765], ["Al", 0.7693, 0.5726, 0.4333], ["O", 0.9376, 0.6018, 0.4151], ["Al", 0.6389, 0.4316, 0.5376], ["Al", 0.3706, 0.5992, 0.4809], ["O", 0.9941, 0.7433, 0.8134], ["O", 0.4691, 0.8988, 0.3736], ["O", 0.7947, 0.9427, 0.432], ["O", 0.2086, 0.4487, 0.2774], ["Al", 0.1004, 0.6937, 0.8433], ["O", 0.8152, 0.8145, 0.8002], ["O", 0.2529, 0.1199, 0.496], ["O", 0.6685, 0.9137, 0.7216], ["Al", 0.6487, 0.8746, 0.4677], ["Al", 0.3284, 0.9473, 0.7362], ["O", 0.9495, 0.3507, 0.3269], ["Al", 0.5721, 0.4111, 0.8316], ["O", 0.2599, 0.3129, 0.5623], ["O", 0.6298, 0.7737, 0.3495], ["Al", 0.4688, 0.6059, 0.7963], ["O", 0.5824, 0.4876, 0.591], ["Al", 0.5696, 0.7573, 0.6926], ["Al", 0.3024, 0.7783, 0.3999], ["O", 0.142, 0.3217, 0.8901], ["Tm", 0.1228, 0.4413, 0.8206], ["H", 0.6219, 0.2034, 0.2262], ["H", 0.6664, 0.9449, 0.2508], ["H", 0.8026, 0.873, 0.212], ["H", 0.7631, 0.3286, 0.2212], ["H", 0.1433, 0.3615, 0.9238], ["H", 0.7431, 0.2813, 0.9197], ["H", 0.8218, 0.0455, 0.9127], ["H", 0.7632, 0.1267, 0.8827]]}, "structure_after_r2scan": {"lattice_angstrom": [[11.424, 0.0, 0.0], [-5.712, 9.894, 0.0], [0.0, 0.0, 25.419]], "sites_fractional": [["W", 0.1603, 0.5904, 0.0731], ["Se", 0.8283, 0.2555, 0.0073], ["Se", 0.8278, 0.2549, 0.138], ["W", 0.3266, 0.9212, 0.072], ["Se", 0.994, 0.5891, 0.0065], ["Se", 0.9931, 0.5894, 0.1385], ["W", 0.1601, 0.0889, 0.0719], ["Se", 0.8268, 0.7557, 0.0061], ["Se", 0.8264, 0.7555, 0.1374], ["W", 0.3279, 0.4223, 0.0728], ["Se", 0.9936, 0.0893, 0.0062], ["Se", 0.9937, 0.0878, 0.138], ["W", 0.4914, 0.7542, 0.0724], ["Se", 0.1609, 0.4239, 0.0085], ["Se", 0.1608, 0.4225, 0.1388], ["W", 0.4926, 0.2549, 0.0718], ["Se", 0.1601, 0.9218, 0.0062], ["Se", 0.1598, 0.9219, 0.1376], ["W", 0.6596, 0.5895, 0.0718], ["Se", 0.3264, 0.2559, 0.0062], ["Se", 0.3265, 0.2548, 0.1381], ["W", 0.827, 0.9223, 0.0721], ["Se", 0.4924, 0.5887, 0.0063], ["Se", 0.4937, 0.5892, 0.1385], ["W", 0.6598, 0.0888, 0.0721], ["Se", 0.3259, 0.7547, 0.0063], ["Se", 0.3269, 0.756, 0.1389], ["W", 0.8279, 0.4227, 0.0724], ["Se", 0.4932, 0.0883, 0.006], ["Se", 0.4929, 0.0885, 0.1375], ["W", 0.993, 0.755, 0.072], ["Se", 0.6606, 0.4222, 0.0064], ["Se", 0.6597, 0.4226, 0.1372], ["W", 0.9944, 0.2549, 0.0729], ["Se", 0.6585, 0.9208, 0.0068], ["Se", 0.6593, 0.9216, 0.1373], ["Al", 0.8078, 0.8854, 0.3699], ["Al", 0.8506, 0.4339, 0.8455], ["O", 0.4277, 0.7364, 0.2778], ["O", 0.698, 0.3367, 0.5467], ["O", 0.8553, 0.7418, 0.6054], ["O", 0.3036, 0.437, 0.4602], ["O", 0.1324, 0.1898, 0.674], ["Tm", 0.9836, 0.1496, 0.4248], ["O", 0.5978, 0.5204, 0.4044], ["O", 0.6308, 0.9935, 0.2705], ["Al", 0.0858, 0.3357, 0.3053], ["O", 0.5969, 0.5773, 0.7926], ["O", 0.2959, 0.7088, 0.4592], ["O", 0.6581, 0.6926, 0.6709], ["O", 0.99, 0.0933, 0.5107], ["Tm", 0.8875, 0.4096, 0.3973], ["O", 0.0287, 0.5599, 0.666], ["O", 0.2335, 0.0374, 0.7513], ["O", 0.8552, 0.0541, 0.3428], ["Tm", 0.0238, 0.988, 0.7786], ["Tm", 0.5822, 0.1236, 0.5302], ["O", 0.5381, 0.7187, 0.4482], ["O", 0.4059, 0.2409, 0.635], ["Al", 0.33, 0.3217, 0.5019], ["Al", 0.0157, 0.0305, 0.6464], ["O", 0.9399, 0.3117, 0.4557], ["O", 0.9234, 0.1139, 0.779], ["O", 0.2758, 0.6327, 0.627], ["O", 0.7558, 0.5107, 0.8285], ["O", 0.4743, 0.1526, 0.4306], ["O", 0.948, 0.9014, 0.3242], ["O", 0.8195, 0.9296, 0.2365], ["Al", 0.2265, 0.3458, 0.7077], ["O", 0.7617, 0.6111, 0.507], ["Tm", 0.9058, 0.3651, 0.5319], ["Al", 0.3348, 0.2045, 0.7761], ["O", 0.7535, 0.292, 0.8843], ["O", 0.0367, 0.8533, 0.5141], ["Al", 0.8478, 0.0419, 0.55], ["Tm", 0.2251, 0.6272, 0.7074], ["O", 0.8266, 0.2437, 0.6954], ["Al", 0.2559, 0.2356, 0.6173], ["O", 0.7613, 0.0608, 0.8834], ["O", 0.3665, 0.3407, 0.7353], ["O", 0.4105, 0.6113, 0.5457], ["O", 0.8161, 0.7515, 0.4044], ["O", 0.143, 0.4181, 0.7388], ["O", 0.3003, 0.8402, 0.6915], ["O", 0.1338, 0.2962, 0.3678], ["Al", 0.0963, 0.5962, 0.6008], ["Al", 0.8137, 0.6765, 0.7928], ["O", 0.3617, 0.276, 0.4024], ["Tm", 0.7124, 0.9455, 0.8043], ["O", 0.6717, 0.2584, 0.2503], ["O", 0.1327, 0.062, 0.5944], ["O", 0.6972, 0.134, 0.7923], ["Tm", 0.7208, 0.0648, 0.6497], ["O", 0.5536, 0.0887, 0.6185], ["Al", 0.5376, 0.3436, 0.4274], ["Tm", 0.5275, 0.4593, 0.6726], ["O", 0.8715, 0.0187, 0.6174], ["Al", 0.5282, 0.2035, 0.6562], ["Al", 0.5703, 0.0787, 0.4059], ["Tm", 0.626, 0.7118, 0.5809], ["O", 0.9596, 0.9084, 0.6964], ["Al", 0.3022, 0.6068, 0.3119], ["O", 0.5587, 0.8353, 0.6284], ["O", 0.3915, 0.9505, 0.5358], ["O", 0.2119, 0.6768, 0.7933], ["O", 0.2229, 0.6737, 0.3519], ["O", 0.1061, 0.0372, 0.4141], ["Tm", 0.3795, 0.859, 0.6122], ["O", 0.101, 0.4523, 0.5709], ["Al", 0.2837, 0.0965, 0.4277], ["Tm", 0.2082, 0.8123, 0.504], ["O", 0.1794, 0.7677, 0.5841], ["O", 0.3178, 0.4278, 0.6488], ["Al", 0.0983, 0.0289, 0.5254], ["Al", 0.5413, 0.86, 0.3161], ["O", 0.3894, 0.5495, 0.3627], ["Al", 0.2934, 0.3468, 0.8596], ["O", 0.2542, 0.8114, 0.8773], ["Al", 0.3623, 0.8118, 0.8294], ["Al", 0.8573, 0.2173, 0.7606], ["Tm", 0.0274, 0.8306, 0.3863], ["O", 0.4161, 0.9648, 0.7944], ["O", 0.9055, 0.3848, 0.7865], ["O", 0.8266, 0.6302, 0.7247], ["O", 0.4868, 0.114, 0.7164], ["O", 0.5005, 0.3694, 0.4953], ["O", 0.0136, 0.5489, 0.8657], ["Tm", 0.8506, 0.449, 0.7068], ["Tm", 0.7953, 0.185, 0.3005], ["O", 0.2432, 0.9056, 0.419], ["Al", 0.9338, 0.0247, 0.2865], ["Al", 0.5571, 0.644, 0.3877], ["O", 0.5079, 0.2605, 0.8], ["Al", 0.2975, 0.3877, 0.3915], ["O", 0.609, 0.0179, 0.4638], ["O", 0.3243, 0.4941, 0.8228], ["O", 0.4356, 0.6569, 0.7285], ["Al", 0.8366, 0.7437, 0.6744], ["O", 0.2152, 0.1957, 0.8214], ["O", 0.4554, 0.3896, 0.878], ["Al", 0.913, 0.7009, 0.5476], ["O", 0.9958, 0.1908, 0.2657], ["O", 0.5001, 0.7793, 0.8255], ["Al", 0.2724, 0.4924, 0.5891], ["O", 0.7077, 0.1994, 0.3706], ["O", 0.7085, 0.886, 0.5304], ["O", 0.7838, 0.1521, 0.5598], ["O", 0.7147, 0.4054, 0.4341], ["Al", 0.5498, 0.1339, 0.7823], ["O", 0.9612, 0.5753, 0.5529], ["O", 0.6527, 0.3665, 0.6761], ["Al", 0.7746, 0.5909, 0.4337], ["O", 0.9455, 0.6228, 0.4169], ["Al", 0.6407, 0.451, 0.5383], ["Al", 0.3751, 0.6153, 0.4784], ["O", 0.9982, 0.7672, 0.812], ["O", 0.4772, 0.919, 0.3704], ["O", 0.8023, 0.9606, 0.4309], ["O", 0.2161, 0.4655, 0.2749], ["Al", 0.1047, 0.7176, 0.8425], ["O", 0.8168, 0.8345, 0.7995], ["O", 0.2581, 0.1395, 0.4954], ["O", 0.6707, 0.9345, 0.721], ["Al", 0.655, 0.8914, 0.466], ["Al", 0.3317, 0.966, 0.7343], ["O", 0.9566, 0.3713, 0.3248], ["Al", 0.5734, 0.4311, 0.829], ["O", 0.2612, 0.332, 0.5612], ["O", 0.6369, 0.7909, 0.3472], ["Al", 0.469, 0.6234, 0.7942], ["O", 0.5833, 0.5073, 0.5912], ["Al", 0.5726, 0.7785, 0.6917], ["Al", 0.3103, 0.7967, 0.3971], ["O", 0.1459, 0.3428, 0.887], ["Tm", 0.1234, 0.4623, 0.8208], ["H", 0.5988, 0.1853, 0.2308], ["H", 0.6709, 0.9574, 0.2458], ["H", 0.7818, 0.8335, 0.2394], ["H", 0.6987, 0.3393, 0.2298], ["H", 0.1146, 0.332, 0.9228], ["H", 0.7246, 0.304, 0.9185], ["H", 0.8041, 0.0568, 0.9154], ["H", 0.7568, 0.1458, 0.8841]]}, "definitions": "The barrier for holes is the channel's valence edge less the insulator's, and that for electrons is the insulator's conduction edge less the channel's. By our own rule, the glass's valence edge passes over one filled level for every 20 anions, which in oxides usually puts it 0.2 to 0.7 eV under the highest, and with nitrogen can put it further. Its conduction edge passes over up to as many empty levels that are spread over fewer than ten atoms.", "run_times": ["r²SCAN and HSE06 on the channel in our DFT code, 2 runs (3 to 12 atoms): 24 to 45 s each on 16 vCPUs (AMD EPYC, Intel Xeon).", "melt, quench and vibrations of the glass with PET-MAD, 6 runs (115 atoms): 1,409 to 2,331 s each on 4 vCPUs (AMD EPYC, Intel Xeon).", "r²SCAN relaxation of the glass in our DFT code, 6 runs (115 atoms): 147 to 387 s each on 16 vCPUs (AMD EPYC).", "levels of the glass in our DFT code, once with HSE06 and twice with dielectric-dependent PBE0, 6 runs (115 atoms): 240 to 818 s each on 16 vCPUs (AMD EPYC, Intel Xeon).", "melt and quench of the film with PET-MAD, 16 runs (147 atoms): 2,008 to 3,224 s each on 4 vCPUs (AMD EPYC).", "relaxation of the sheet on the film with PET-MAD and D3, 16 runs (183 atoms): 405 to 736 s each on 4 vCPUs (AMD EPYC, Intel Xeon).", "r²SCAN+rVV10 relaxation of the stack in our DFT code, 16 runs (183 atoms): 72 to 157 s each on 16 vCPUs (AMD EPYC)."]}